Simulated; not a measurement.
{"formula": "SiO2", "space_group": "C2/c", "property": "surface energy and band edges", "of": {"face": "(2 0 -1)", "termination": "O, with Si at 0.82 Å beneath it as cut"}, "method": {"name": "r²SCAN on a slab", "program": "dft"}, "notes": ["The cut breaks 5.9 Si–O (1.61 Å) bonds per nm², for the two new faces together.", "The slab is bare and stoichiometric. A learned potential (PET-OMat) chose its cut and starting positions, from which r²SCAN relaxed it.", "The remaining notes are on the crystal's structure and ground state.", "The gap in r²SCAN is typically 20 to 30% too narrow, by our tests."], "caution": "Some of these results are doubtful; see the notes after them.", "structure": {"cell": {"a": 13.786, "b": 4.867, "c": 8.708, "beta": 128.84}, "sites": [["Si", "4e", 0, 0.0317, 0.25], ["Si", "8f", 0.1666, 0.2518, 0.1533], ["O", "8f", 0.0638, 0.2249, 0.1853], ["O", "8f", 0.1059, 0.1607, 0.9315], ["O", "8f", 0.2121, 0.4331, 0.6867]], "relaxed_in": "r²SCAN", "starting_structure": "a measured one from the Crystallography Open Database", "slab": {"atoms": 36, "thickness_A": 13.5, "surface_cell": {"a": 4.87, "b": 7.35, "gamma": 70.7}}}, "values": {"surface_energy_J_per_m2": null, "ionisation_energy_eV": null, "electron_affinity_eV": null}, "ground_state": {"method": "r²SCAN", "program": "dft", "energy_above_hull_meV_per_atom": 0, "magnetic_order": "none"}, "notes_on_the_results": {"notes": ["More than 3.5 Å below the face, neighbouring atoms move 0.5 Å against each other as the slab relaxes, so it may no longer be a piece of this crystal. So its figures are unreliable, and none is given as a value."], "on_the_method": {"known_error": "None applies, since it gives no value."}}, "run_times": {"this_property": ["The learned potential PET-OMat, first guess at the structure, which DFT may not use (18 atoms): 13 s on 4 vCPUs (AMD EPYC).", "The learned potential PET-OMat, screening and relaxations of candidate slabs, 4 runs: from 2.9 min (at most 128 atoms, 1 face) to 11 min (at most 128 atoms, 14 faces) on 16 vCPUs (AMD EPYC), summing to 23 min.", "r²SCAN relaxation in a fixed cell, 5 runs (cell with vacuum): from 17 s (36 atoms, 12 k-points, 9 steps) to 46 s (90 atoms, 9 k-points, 7 steps) on 16 vCPUs (AMD EPYC), summing to 2.2 min.", "r²SCAN single point, 6 runs (cell with vacuum): from 8 s (36 atoms, 15 k-points) to 22 s (90 atoms, 9 k-points) on 16 vCPUs (AMD EPYC), summing to 76 s.", "r²SCAN single point, 4 runs: from 12 s (18 atoms, 60 k-points) to 13 s (36 atoms, 6 k-points, cell with vacuum) on 4 vCPUs (AMD EPYC), summing to 49 s.", "r²SCAN single point with band energies, 2 runs (cell with vacuum): 29 s (54 atoms, 15 k-points, bands at 29 k-points) and 55 s (90 atoms, 9 k-points, bands at 20 k-points) on 16 vCPUs (AMD EPYC).", "r²SCAN single point with band energies, 2 runs (18 atoms, bands at 1 k-point): 5 s (30 k-points) and 6 s (36 k-points) on 4 vCPUs (AMD EPYC).", "HSE06 single point with band energies (18 atoms, 30 k-points, bands at 1 k-point): 27 s on 16 vCPUs (Intel Xeon).", "HSE06 single point, 2 runs (cell with vacuum): 4.2 min (36 atoms, 6 k-points) and 10 min (54 atoms, 4 k-points) on 16 vCPUs (AMD EPYC).", "Together these used 12 vCPU-hours.", "These runs were for 3 cuts of its faces together."]}}